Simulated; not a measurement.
{"material": "AlN with Sc on 50% of the cation sites, with the dopants in quasi-random arrangement 2, stress-free", "series": ["AlN with 24 Sc on cation sites, in a cell of 48 formula units, stress-free: the dopants' arrangement changes", "AlN with n Sc on cation sites, in a cell of 48 formula units, with the dopants in quasi-random arrangement 2, stress-free: the number n changes"], "method": "Plane-wave PAW DFT in our DFT code, with static nuclei, in a neutral periodic cell of 48 formula units, Al24Sc24N48. Structures were searched with the learned potential PET-MAD, which also proposed the steps, and relaxed on r²SCAN+rVV10's forces at the k-point (¼, ¼, ¼). Values in r²SCAN, PBEsol and LDA are each relaxed again in that functional, on its own lattice, and HSE06's are single points on the r²SCAN+rVV10 structures. Energies, gaps and charges are taken on four k-points that include Γ, after a search for lower electronic states, which also tries spin in the main method, and in the others if the gap is narrow. A gap is between the last filled and the first empty level there, a defect's included. The smooth cutoff is centred at 570 eV, or 510 eV in HSE06. The cell's size and c/a are free, and it keeps its hexagonal shape. The cations are in one fixed quasi-random arrangement. Coordinations are Hoppe's effective ones, with their weighted bond lengths. The dopants' and vacancies' sites aren't searched again in the reversed state, so it can differ in energy. Uniform reversal is a climbing elastic band on which the columns of atoms along c are held in step. The atoms are otherwise free. A barrier is its top over the starting state. That top wasn't tested for a second unstable direction, so a lower way may lie beside it. The polarisation is half the charge that a reversal moves along c, by Berry phases. Those phases, and the images' and the reversed state's energies, are at (¼, ¼, ¼). The steepest slope is the field along c at which the band's own path would run downhill throughout. Nothing is relaxed in a field, so it only estimates the intrinsic coercive field. Real films switch by nuclei and moving walls, at lower fields. The free path holds no atoms, and its barrier depends on the cell's size. It was searched with PET-MAD, on which its way between the saddles rests. The other methods have only the saddle that is highest in the main one.", "known_errors": ["The checks against measurements give mean differences, for r²SCAN+rVV10 unless another method is named. Our marks were set beforehand. A value's is in brackets, and changes between compositions or stresses have to be within 50% of their size, with 80% going the right way.", "The polarisation, against the remanent one of AlScN, AlBN, AlYN, AlGdN, GaScN and ZnMgO films: 7% off on 15 values (mark 10%); the changes are 37% off; 6 of 6 go the right way. This met our marks.", "The steepest slope of a uniform reversal's energy against its polarisation, in stress-free cells, against alloy films' coercive fields: 4.0 times as large on 9 values (mark 50%). This missed our marks. In clamped AlScN it's 6 times. Films switch by nuclei and moving walls.", "That slope's relative changes, against those of coercive fields: the changes are 39% off; 12 of 14 go the right way. This met our marks.", "Barriers have no measured values. Other dopants weren't checked, nor the effects of vacancies.", "VASP's r²SCAN+rVV10 differs by 1% on 6 barriers (of 228 meV per formula unit on average).", "In undoped crystals, on 24 barriers (of 409 meV per formula unit on average), the differences from the RPA are 3% for r²SCAN+rVV10, 4% for r²SCAN, 8% for PBEsol, 4% for LDA and 2% for HSE06.", "The free path is searched twice, the second time harder, and the lower sound one is kept. ", "Our DFT code warns that the Berry phases' mesh is coarse, but 2×2×4 k-points changed 7 polarisations by 0.2% at most.", "Another quasi-random arrangement of the dopants changed 12 uniform barriers by 4% on average, and 19 meV per formula unit at most."], "doubts": ["Some of these results are doubtful; see the notes after them."], "starting_state": {"r²SCAN+rVV10": {"a_A": 3.394, "c_A": 4.77, "c_over_a": 1.405, "mean_u": 0.4264, "least_and_most_buckling_of_a_column_A": [0.17, 0.5], "volume_per_cation_site_A3": 23.8, "by_element": {"Sc": {"coordination": 4.1, "bond_A": 2.1, "bader_charge_e": 1.88}, "Al": {"coordination": 4.0, "bond_A": 1.916, "bader_charge_e": 2.49}, "N": {"coordination": 3.8, "bond_A": 1.986, "bader_charge_e": -2.19}}}, "gap_eV": {"r²SCAN+rVV10": 2.64, "HSE06": 3.45}}, "uniform_reversal": {"by the layered hexagonal structure": {"motion": "Each buckled layer flattens, and buckles the other way.", "barrier_meV_per_formula_unit": {"r²SCAN+rVV10": 17.8, "r²SCAN": 25.1, "HSE06": 16.8}, "polarisation_uC_per_cm2": {"r²SCAN+rVV10": 76.5, "r²SCAN": 83.2}, "steepest_slope_as_a_field_there_and_back_MV_per_cm": {"r²SCAN+rVV10": [3.4, 4.0], "r²SCAN": [4.5, 5.0]}, "reversed_state's_energy_meV_per_formula_unit": {"r²SCAN+rVV10": 0.7, "r²SCAN": 0.3}, "r²SCAN+rVV10": {"anions'_mean_travel_against_the_cations_A": 0.72, "effective_charge_of_an_anion_over_that_travel_e": -3.16, "images": {"charge_switched_uC_per_cm2": [0.0, 7.2, 15.4, 25.5, 36.0, 45.6, 79.4, 109.0, 119.4, 130.3, 139.2, 146.9, 153.1], "energy_meV_per_formula_unit": [0.0, 1.7, 5.7, 10.4, 13.3, 14.0, 12.4, 17.2, 15.9, 11.5, 6.4, 2.2, 0.7], "largest_force_left_eV_per_A": 0.04}}, "top": {"r²SCAN+rVV10": {"a_A": 3.47, "c_A": 4.446, "c_over_a": 1.281, "mean_u": 0.5317, "least_and_most_buckling_of_a_column_A": [-0.2, -0.07], "volume_per_cation_site_A3": 23.19, "by_element": {"Sc": {"coordination": 4.7, "bond_A": 2.122, "bader_charge_e": 1.88}, "Al": {"coordination": 4.1, "bond_A": 1.955, "bader_charge_e": 2.5}, "N": {"coordination": 4.2, "bond_A": 2.027, "bader_charge_e": -2.19}}}, "gap_eV": {"r²SCAN+rVV10": 1.74, "HSE06": 2.52}}}}, "lowest_free_path_found": {"search": "PET-MAD relaxed 10 paths, towards 1 reversed state. The one that was kept, by its r²SCAN+rVV10 top, began as the route by the layered hexagonal structure, taken as a moving front. It has 3 high summits in PET-MAD, of which r²SCAN+rVV10 refined 1.", "barrier_meV_per_formula_unit": {"r²SCAN+rVV10": 12.2, "r²SCAN": 19.6, "HSE06": 11.1}, "r²SCAN+rVV10": {"barrier_eV_per_cell": 0.59, "barrier_over_the_lowest_uniform_one": 0.69, "columns_at_the_top": {"under a fifth of the way": 0, "on their way": 24, "over four fifths of the way": 0}}, "top": {"r²SCAN+rVV10": {"a_A": 3.491, "c_A": 4.365, "c_over_a": 1.25, "mean_u": 0.5091, "least_and_most_buckling_of_a_column_A": [-0.18, 0.02], "volume_per_cation_site_A3": 23.04, "by_element": {"Sc": {"coordination": 4.8, "bond_A": 2.127, "bader_charge_e": 1.88}, "Al": {"coordination": 4.4, "bond_A": 1.978, "bader_charge_e": 2.5}, "N": {"coordination": 4.5, "bond_A": 2.044, "bader_charge_e": -2.19}}}, "gap_eV": {"r²SCAN+rVV10": 1.54, "HSE06": 2.33}}}, "changes": {"from": "AlN with Sc on 50% of the cation sites, stress-free", "the barrier to uniform reversal by the layered hexagonal structure, in meV per formula unit": {"r²SCAN+rVV10": 0.7, "r²SCAN": 0.2, "HSE06": 0.3, "methods_agree_on_the_sign": "too close to tell among these, but the wurtzite phase isn't kept in PBEsol and LDA", "note": "The other case's record lists a doubt on this."}, "the barrier on the lowest free path found, in meV per formula unit": {"r²SCAN+rVV10": -0.6, "HSE06": -1.1, "methods_agree_on_the_sign": "too close to tell among these, but the wurtzite phase isn't kept in PBEsol and LDA, and there is no value in r²SCAN", "note": "In the other case the free path's top may not be its true saddle. Its record lists a further doubt on this."}, "the polarisation that reverses by the layered hexagonal structure, in μC/cm²": {"r²SCAN+rVV10": -2.8, "r²SCAN": -2.7, "methods_agree_on_the_sign": "yes among these, but the wurtzite phase isn't kept in PBEsol and LDA", "note": "The other case's record lists a doubt on this."}}, "r²SCAN+rVV10_structure_at_the_top_by_the_layered_hexagonal_structure": {"cell_A": [[10.411, 0.0, 0.0], [0.0, 12.022, 0.0], [0.0, 0.0, 8.892]], "fractional_positions": {"Sc": "0.0073 0.0003 0.9845; 0.0107 0.1671 0.7236; 0.9983 0.4939 0.9752; 0.0063 0.6688 0.2249; 0.0098 0.6641 0.7256; 0.3290 0.0045 0.9741; 0.4932 0.2540 0.9778; 0.3229 0.1739 0.2336; 0.4920 0.4277 0.2375; 0.3257 0.0035 0.4781; 0.3228 0.5014 0.9730; 0.4964 0.7436 0.9780; 0.5002 0.9123 0.2265; 0.4953 0.7359 0.4737; 0.4965 0.9144 0.7265; 0.6727 0.1700 0.2253; 0.8396 0.4088 0.2383; 0.6687 0.0060 0.4818; 0.6634 0.1792 0.7248; 0.6716 0.4899 0.9762; 0.8357 0.9167 0.2269; 0.8338 0.7448 0.4776; 0.6670 0.6547 0.7295; 0.8426 0.9180 0.7262", "Al": "0.1631 0.2547 0.9688; 0.0071 0.1702 0.2243; 0.1625 0.4164 0.2271; 0.0078 0.0021 0.4646; 0.1634 0.2573 0.4738; 0.1665 0.4159 0.7145; 0.1668 0.7536 0.9679; 0.1714 0.9142 0.2255; 0.0052 0.4981 0.4714; 0.1669 0.7499 0.4739; 0.1692 0.9159 0.7174; 0.4965 0.2586 0.4700; 0.3288 0.1774 0.7140; 0.4921 0.4182 0.7117; 0.3238 0.6662 0.2247; 0.3197 0.5020 0.4727; 0.3274 0.6647 0.7169; 0.6708 0.0008 0.9647; 0.8413 0.2460 0.9641; 0.8407 0.2478 0.4793; 0.8366 0.4120 0.7110; 0.8349 0.7507 0.9687; 0.6690 0.6609 0.2177; 0.6686 0.4941 0.4730", "N": "0.0177 0.0066 0.2390; 0.1535 0.2610 0.2496; 0.0080 0.1645 0.4871; 0.1634 0.4167 0.4910; 0.0172 0.9956 0.7436; 0.1769 0.2606 0.7363; 0.0040 0.1770 0.9926; 0.1626 0.4065 0.9943; 0.0094 0.4970 0.2442; 0.1772 0.7582 0.2485; 0.0116 0.6595 0.4869; 0.1567 0.9102 0.4906; 0.0004 0.4877 0.7333; 0.1805 0.7577 0.7369; 0.0027 0.6777 0.9845; 0.1704 0.9058 0.9959; 0.3254 0.9982 0.2399; 0.4981 0.2560 0.2430; 0.3304 0.1832 0.4890; 0.4934 0.4222 0.4894; 0.3224 0.0119 0.7330; 0.4837 0.2603 0.7346; 0.3167 0.1756 0.9911; 0.4941 0.4225 0.9937; 0.3122 0.5074 0.2479; 0.4986 0.7309 0.2343; 0.3171 0.6596 0.4904; 0.4977 0.9115 0.4874; 0.3267 0.5017 0.7298; 0.4886 0.7371 0.7385; 0.3157 0.6713 0.9952; 0.5103 0.9212 0.9835; 0.6666 0.0008 0.2423; 0.8496 0.2384 0.2555; 0.6641 0.1845 0.4882; 0.8383 0.4149 0.4896; 0.6676 0.0045 0.7354; 0.8408 0.2569 0.7316; 0.6807 0.1634 0.9833; 0.8361 0.3986 0.9930; 0.6708 0.5046 0.2467; 0.8233 0.7442 0.2383; 0.6678 0.6502 0.4920; 0.8482 0.9238 0.4844; 0.6666 0.4781 0.7317; 0.8357 0.7466 0.7380; 0.6807 0.6651 0.9884; 0.8266 0.9129 0.9844"}}, "notes_on_the_results": {"doubts": ["In PBEsol, the wurtzite phase flattened into the non-polar layered structure. It ended with a mean buckling of 0.01 Å, 24 columns flat, and its atoms 0.11 Å rms sideways from their sites.", "In LDA, the wurtzite phase flattened into the non-polar layered structure. It ended with a mean buckling of 0.01 Å, 24 columns flat, and its atoms 0.11 Å rms sideways from their sites.", "The free path's top lies at 0.10 eV a cell in PET-MAD and 0.54 in r²SCAN+rVV10, where an atom has moved 0.02 Å from the path. So the search is a poor guide here, and it wasn't tested that this saddle still joins the two states."]}, "run_times": ["one route's r²SCAN+rVV10 relaxations and elastic bands in our DFT code, with starts and steps from PET-MAD (96 atoms): 636 s on 8 vCPUs (AMD EPYC).", "a search for paths with PET-MAD, and its r²SCAN+rVV10 saddles in our DFT code, 2 runs (96 atoms): 4,873 to 13,632 s each on 8 vCPUs (Intel Xeon).", "r²SCAN+rVV10 single points in our DFT code, with a search for lower electronic states and Bader charges (96 atoms): 989 s on 8 vCPUs (Intel Xeon).", "the phases, bands and saddle relaxed again in r²SCAN, in our DFT code, with steps from PET-MAD (96 atoms): 815 s on 8 vCPUs (Intel Xeon).", "r²SCAN single points in our DFT code, with a search for lower electronic states (96 atoms): 562 s on 8 vCPUs (Intel Xeon).", "the phases, bands and saddle relaxed again in PBEsol, in our DFT code, with steps from PET-MAD (96 atoms): 240 s on 8 vCPUs (Intel Xeon).", "PBEsol single points in our DFT code, with a search for lower electronic states (96 atoms): 55 s on 8 vCPUs (Intel Xeon).", "the phases, bands and saddle relaxed again in LDA, in our DFT code, with steps from PET-MAD (96 atoms): 142 s on 8 vCPUs (Intel Xeon).", "LDA single points in our DFT code, with a search for lower electronic states (96 atoms): 33 s on 8 vCPUs (AMD EPYC).", "HSE06 single points in our DFT code, with a search for lower electronic states (96 atoms): 4,486 s on 16 vCPUs (Intel Xeon).", "r²SCAN+rVV10 single points in our DFT code, with a search for lower electronic states and Berry phases (96 atoms): 1,791 s on 8 vCPUs (Intel Xeon).", "r²SCAN single points in our DFT code, with a search for lower electronic states and Berry phases (96 atoms): 381 s on 8 vCPUs (AMD EPYC)."]}